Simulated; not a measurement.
{"series": "A free film of anatase (I4₁/amd) TiO2 with (101) faces, 4 layers of cations thick, in a 2×1 cell, at its crystal's own lattice, with n × (HF taken up) on each face of the cell", "what_changes": "the number n", "about": "These values are gathered from the members' own records, and the series may have further members that aren't given here. A pair of members is compared in the methods that have both. The methods disagree on it if two put it in opposite orders, each by more than any stated margin, and it's otherwise too close to tell if one is within that margin. Signs are counted likewise. A percentage is null where the mean size is within the margin. Agreement between methods doesn't show that they're right.", "quantities": [{"quantity": "the mean surface energy of its two faces, against free HF at 0 K, in J/m²", "methods_and_checks": ["Single points, in VASP unless another code is named, on r²SCAN+rVV10 structures that the learned potential PET-MAD searched, at 0 K with static nuclei. One-shot HSE06 is HSE06's energy and levels on r²SCAN+rVV10's orbitals, without self-consistency. It hasn't been checked against measurements. A search with twice the effort, from another seed, found a lower form, by over 0.02 J/m², in 3 of 34 films with an ending or moved ions that keep their phase. The largest gain was 0.09 J/m², or 8% of their mean surface energy. The records give the forms so found, but a film with no such start may have missed as much."], "members": [{"member": "n = 2", "r²SCAN+rVV10": -0.36, "r²SCAN": -0.455, "PBEsol": -0.416, "LDA": -0.46, "one-shot HSE06": -0.428}, {"member": "n = 4", "note": "It lies on another cut of the crystal than the one that breaks the fewest bonds, on which it ended higher or left its phase. Its cut leaves part of a rumpled layer on each face, so each of its layers here joins parts of two. Like films may lie on either cut, and a difference between them can be mainly due to that. The bare film that its change counts from lies on another cut of the crystal, so that change includes rearranging the film from one cut to the other.", "r²SCAN+rVV10": -1.173, "r²SCAN": -1.2, "PBEsol": -1.107, "LDA": -1.403, "one-shot HSE06": -1.026}], "agreement": {"margin": 0.02, "all methods": {"on_each_member's_sign": {"agree": 2, "disagree": 0}, "on_each_pair's_order": {"agree": 1, "disagree": 0}}, "r²SCAN against r²SCAN+rVV10": {"on_each_member's_sign": {"agree": 2, "disagree": 0}, "on_each_pair's_order": {"agree": 1, "disagree": 0}, "mean_difference": -0.061, "mean_absolute_difference_as_percent_of_the_mean_size": 8.0, "mean_absolute_difference_in_changes_between_members_as_percent_of_their_mean_size": 8.4}, "PBEsol against r²SCAN+rVV10": {"on_each_member's_sign": {"agree": 2, "disagree": 0}, "on_each_pair's_order": {"agree": 1, "disagree": 0}, "mean_difference": 0.005, "mean_absolute_difference_as_percent_of_the_mean_size": 8.0, "mean_absolute_difference_in_changes_between_members_as_percent_of_their_mean_size": 15.0}, "LDA against r²SCAN+rVV10": {"on_each_member's_sign": {"agree": 2, "disagree": 0}, "on_each_pair's_order": {"agree": 1, "disagree": 0}, "mean_difference": -0.165, "mean_absolute_difference_as_percent_of_the_mean_size": 21.5, "mean_absolute_difference_in_changes_between_members_as_percent_of_their_mean_size": 16.0}, "one-shot HSE06 against r²SCAN+rVV10": {"on_each_member's_sign": {"agree": 2, "disagree": 0}, "on_each_pair's_order": {"agree": 1, "disagree": 0}, "mean_difference": 0.0395, "mean_absolute_difference_as_percent_of_the_mean_size": 14.0, "mean_absolute_difference_in_changes_between_members_as_percent_of_their_mean_size": 26.4}}}, {"quantity": "the film's energy over the compound's usual crystal, against free HF at 0 K, in meV per cation", "methods_and_checks": ["Single points, in VASP unless another code is named, on r²SCAN+rVV10 structures that the learned potential PET-MAD searched, at 0 K with static nuclei. One-shot HSE06 is HSE06's energy and levels on r²SCAN+rVV10's orbitals, without self-consistency. It hasn't been checked against measurements. A search with twice the effort, from another seed, found a lower form, by over 0.02 J/m², in 3 of 34 films with an ending or moved ions that keep their phase. The largest gain was 0.09 J/m², or 8% of their mean surface energy. The records give the forms so found, but a film with no such start may have missed as much."], "members": [{"member": "n = 2", "r²SCAN+rVV10": -112.9, "r²SCAN": -179.9, "PBEsol": -188.9, "LDA": -174.7, "one-shot HSE06": -219.6}, {"member": "n = 4", "note": "It lies on another cut of the crystal than the one that breaks the fewest bonds, on which it ended higher or left its phase. Its cut leaves part of a rumpled layer on each face, so each of its layers here joins parts of two. Like films may lie on either cut, and a difference between them can be mainly due to that. The bare film that its change counts from lies on another cut of the crystal, so that change includes rearranging the film from one cut to the other.", "r²SCAN+rVV10": -358.5, "r²SCAN": -404.6, "PBEsol": -397.7, "LDA": -459.4, "one-shot HSE06": -400.2}], "agreement": {"margin": 3.0, "all methods": {"on_each_member's_sign": {"agree": 2, "disagree": 0}, "on_each_pair's_order": {"agree": 1, "disagree": 0}}, "r²SCAN against r²SCAN+rVV10": {"on_each_member's_sign": {"agree": 2, "disagree": 0}, "on_each_pair's_order": {"agree": 1, "disagree": 0}, "mean_difference": -56.6, "mean_absolute_difference_as_percent_of_the_mean_size": 24.0, "mean_absolute_difference_in_changes_between_members_as_percent_of_their_mean_size": 8.5}, "PBEsol against r²SCAN+rVV10": {"on_each_member's_sign": {"agree": 2, "disagree": 0}, "on_each_pair's_order": {"agree": 1, "disagree": 0}, "mean_difference": -57.6, "mean_absolute_difference_as_percent_of_the_mean_size": 24.4, "mean_absolute_difference_in_changes_between_members_as_percent_of_their_mean_size": 15.0}, "LDA against r²SCAN+rVV10": {"on_each_member's_sign": {"agree": 2, "disagree": 0}, "on_each_pair's_order": {"agree": 1, "disagree": 0}, "mean_difference": -81.3, "mean_absolute_difference_as_percent_of_the_mean_size": 34.5, "mean_absolute_difference_in_changes_between_members_as_percent_of_their_mean_size": 15.9}, "one-shot HSE06 against r²SCAN+rVV10": {"on_each_member's_sign": {"agree": 2, "disagree": 0}, "on_each_pair's_order": {"agree": 1, "disagree": 0}, "mean_difference": -74.2, "mean_absolute_difference_as_percent_of_the_mean_size": 31.5, "mean_absolute_difference_in_changes_between_members_as_percent_of_their_mean_size": 26.5}}}, {"quantity": "the film's gap, in eV", "methods_and_checks": ["Single points, in VASP unless another code is named, on r²SCAN+rVV10 structures that the learned potential PET-MAD searched, at 0 K with static nuclei. One-shot HSE06 is HSE06's energy and levels on r²SCAN+rVV10's orbitals, without self-consistency. The crystals' ionisation energies in HSE06, one-shot or self-consistent, against 9 from photoemission on oxides and GaN: 7% off on average (our mark is 10%), and 3 are too large in size; the changes between them are 71% off (mark 50%), and 24 of 27 go the right way. This missed our marks. A search with twice the effort, from another seed, found a lower form, by over 0.02 J/m², in 3 of 34 films with an ending or moved ions that keep their phase. The largest gain was 0.09 J/m², or 8% of their mean surface energy. The records give the forms so found, but a film with no such start may have missed as much. With hydrogen on the faces, the levels depend on which of several nearly tied arrangements is lowest. In 33 of our first 94 watered films with several forms, those within 0.1 eV of each other differed by over 0.5 eV in the vacuum's step, and by up to 1.9 eV, or 30% of an ionisation energy. One-shot gaps are wider than self-consistent ones by 10% in TiO2, 32% in CeO2, and within 5% of them in our other compounds that had both."], "members": [{"member": "n = 2", "r²SCAN+rVV10": 2.87, "one-shot HSE06": 4.37}, {"member": "n = 4", "note": "It lies on another cut of the crystal than the one that breaks the fewest bonds, on which it ended higher or left its phase. Its cut leaves part of a rumpled layer on each face, so each of its layers here joins parts of two. Like films may lie on either cut, and a difference between them can be mainly due to that. The bare film that its change counts from lies on another cut of the crystal, so that change includes rearranging the film from one cut to the other.", "r²SCAN+rVV10": 2.8, "one-shot HSE06": 4.32}], "agreement": {"margin": 0.05, "one-shot HSE06 against r²SCAN+rVV10": {"on_each_member's_sign": {"agree": 2, "disagree": 0}, "on_each_pair's_order": {"agree": 0, "disagree": 0, "too_close_to_tell": 1}, "mean_difference": 1.51, "mean_absolute_difference_as_percent_of_the_mean_size": 53.3, "mean_absolute_difference_in_changes_between_members_as_percent_of_their_mean_size": 28.6}}}, {"quantity": "the crystal's ionisation energy through the film's faces, as their mean, in eV", "methods_and_checks": ["Single points, in VASP unless another code is named, on r²SCAN+rVV10 structures that the learned potential PET-MAD searched, at 0 K with static nuclei. One-shot HSE06 is HSE06's energy and levels on r²SCAN+rVV10's orbitals, without self-consistency. The crystals' ionisation energies in HSE06, one-shot or self-consistent, against 9 from photoemission on oxides and GaN: 7% off on average (our mark is 10%), and 3 are too large in size; the changes between them are 71% off (mark 50%), and 24 of 27 go the right way. This missed our marks. A search with twice the effort, from another seed, found a lower form, by over 0.02 J/m², in 3 of 34 films with an ending or moved ions that keep their phase. The largest gain was 0.09 J/m², or 8% of their mean surface energy. The records give the forms so found, but a film with no such start may have missed as much. With hydrogen on the faces, the levels depend on which of several nearly tied arrangements is lowest. In 33 of our first 94 watered films with several forms, those within 0.1 eV of each other differed by over 0.5 eV in the vacuum's step, and by up to 1.9 eV, or 30% of an ionisation energy. One-shot gaps are wider than self-consistent ones by 10% in TiO2, 32% in CeO2, and within 5% of them in our other compounds that had both."], "members": [{"member": "n = 2", "r²SCAN+rVV10": 7.85, "one-shot HSE06": 8.55}, {"member": "n = 4", "note": "It lies on another cut of the crystal than the one that breaks the fewest bonds, on which it ended higher or left its phase. Its cut leaves part of a rumpled layer on each face, so each of its layers here joins parts of two. Like films may lie on either cut, and a difference between them can be mainly due to that. The bare film that its change counts from lies on another cut of the crystal, so that change includes rearranging the film from one cut to the other.", "r²SCAN+rVV10": 8.27, "one-shot HSE06": 8.97}], "agreement": {"margin": 0.05, "one-shot HSE06 against r²SCAN+rVV10": {"on_each_member's_sign": {"agree": 2, "disagree": 0}, "on_each_pair's_order": {"agree": 1, "disagree": 0}, "mean_difference": 0.7, "mean_absolute_difference_as_percent_of_the_mean_size": 8.7, "mean_absolute_difference_in_changes_between_members_as_percent_of_their_mean_size": 0.0}}}, {"quantity": "the energy of the change from the bare film, against free HF at 0 K, in eV for each (HF taken up)", "methods_and_checks": ["Single points, in VASP unless another code is named, on r²SCAN+rVV10 structures that the learned potential PET-MAD searched, at 0 K with static nuclei. One-shot HSE06 is HSE06's energy and levels on r²SCAN+rVV10's orbitals, without self-consistency. It hasn't been checked against measurements. A search with twice the effort, from another seed, found a lower form, by over 0.02 J/m², in 3 of 34 films with an ending or moved ions that keep their phase. The largest gain was 0.09 J/m², or 8% of their mean surface energy. The records give the forms so found, but a film with no such start may have missed as much."], "members": [{"member": "n = 2", "r²SCAN+rVV10": -1.453, "r²SCAN": -1.355, "PBEsol": -1.207, "LDA": -1.499, "one-shot HSE06": -1.211}, {"member": "n = 4", "note": "It lies on another cut of the crystal than the one that breaks the fewest bonds, on which it ended higher or left its phase. Its cut leaves part of a rumpled layer on each face, so each of its layers here joins parts of two. Like films may lie on either cut, and a difference between them can be mainly due to that. The bare film that its change counts from lies on another cut of the crystal, so that change includes rearranging the film from one cut to the other.", "r²SCAN+rVV10": -1.218, "r²SCAN": -1.127, "PBEsol": -1.021, "LDA": -1.319, "one-shot HSE06": -0.967}], "agreement": {"margin": 0.03, "all methods": {"on_each_member's_sign": {"agree": 2, "disagree": 0}, "on_each_pair's_order": {"agree": 1, "disagree": 0}}, "r²SCAN against r²SCAN+rVV10": {"on_each_member's_sign": {"agree": 2, "disagree": 0}, "on_each_pair's_order": {"agree": 1, "disagree": 0}, "mean_difference": 0.0945, "mean_absolute_difference_as_percent_of_the_mean_size": 7.1, "mean_absolute_difference_in_changes_between_members_as_percent_of_their_mean_size": 3.0}, "PBEsol against r²SCAN+rVV10": {"on_each_member's_sign": {"agree": 2, "disagree": 0}, "on_each_pair's_order": {"agree": 1, "disagree": 0}, "mean_difference": 0.222, "mean_absolute_difference_as_percent_of_the_mean_size": 16.6, "mean_absolute_difference_in_changes_between_members_as_percent_of_their_mean_size": 20.9}, "LDA against r²SCAN+rVV10": {"on_each_member's_sign": {"agree": 2, "disagree": 0}, "on_each_pair's_order": {"agree": 1, "disagree": 0}, "mean_difference": -0.0735, "mean_absolute_difference_as_percent_of_the_mean_size": 5.5, "mean_absolute_difference_in_changes_between_members_as_percent_of_their_mean_size": 23.4}, "one-shot HSE06 against r²SCAN+rVV10": {"on_each_member's_sign": {"agree": 2, "disagree": 0}, "on_each_pair's_order": {"agree": 1, "disagree": 0}, "mean_difference": 0.246, "mean_absolute_difference_as_percent_of_the_mean_size": 18.5, "mean_absolute_difference_in_changes_between_members_as_percent_of_their_mean_size": 3.8}}}, {"quantity": "the mean surface stress, in N/m", "methods_and_checks": ["Single points, in VASP unless another code is named, on r²SCAN+rVV10 structures that the learned potential PET-MAD searched, at 0 K with static nuclei. One-shot HSE06 is HSE06's energy and levels on r²SCAN+rVV10's orbitals, without self-consistency. It hasn't been checked against measurements. A search with twice the effort, from another seed, found a lower form, by over 0.02 J/m², in 3 of 34 films with an ending or moved ions that keep their phase. The largest gain was 0.09 J/m², or 8% of their mean surface energy. The records give the forms so found, but a film with no such start may have missed as much."], "members": [{"member": "n = 2", "r²SCAN+rVV10": 0.53}, {"member": "n = 4", "note": "It lies on another cut of the crystal than the one that breaks the fewest bonds, on which it ended higher or left its phase. Its cut leaves part of a rumpled layer on each face, so each of its layers here joins parts of two. Like films may lie on either cut, and a difference between them can be mainly due to that. The bare film that its change counts from lies on another cut of the crystal, so that change includes rearranging the film from one cut to the other.", "r²SCAN+rVV10": 0.24}]}]}